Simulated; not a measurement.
{"formula": "MgAs2Se4", "space_group": "R-3m", "property": "spin–orbit splittings at the band edges", "method": {"name": "r²SCAN with spin–orbit coupling", "program": "dft", "known_error": "In our tests on 11 semiconductors with no atom heavier than tellurium, r²SCAN's split-off energies were typically 5% under the measured ones (in Carrier and Wei, arXiv:cond-mat/0403409), while its gaps are usually too narrow, and its spin splittings have had only one test against measurement (Sakano et al., arXiv:1205.3005)."}, "notes": ["The bands, and so the gap, were made self-consistent with spin–orbit coupling, with no atom moved.", "The crystal has an inversion, which with time reversal keeps every level twofold, so no band's spins are split.", "Coordinates of k are in the reciprocal axes of the conventional cell."], "caution": "The crystal's structure or ground state is in some doubt; see the notes after the results.", "structure": {"cell": {"a": 3.814, "c": 37.584}, "sites": [["Mg", "3a", 0, 0, 0], ["As", "6c", 0, 0, 0.4227], ["Se", "6c", 0, 0, 0.1267], ["Se", "6c", 0, 0, 0.2917]], "relaxed_in": "r²SCAN+rVV10", "starting_structure": "a calculated one from the Alexandria database"}, "values": {"r²SCAN_gap_without_the_coupling_eV": 0.89, "r²SCAN_gap_with_the_coupling_eV": 0.86, "valence_top_at": "near k = (0.06, 0.01, 0.14)", "conduction_bottom_at": "Γ", "valence_spin_splitting_meV": 0, "valence_spin_splitting_coefficient_α_eV_Å": 0, "conduction_spin_splitting_meV": 0, "conduction_spin_splitting_coefficient_α_eV_Å": 0}, "ground_state": {"method": "r²SCAN+rVV10", "program": "dft", "energy_above_hull_meV_per_atom": 52, "magnetic_order": "none"}, "notes_on_the_results": {"notes": ["Without the coupling, neither edge is a threefold level that lies clear of the other bands, so no split-off energy is given.", "The remaining notes are on the crystal's structure and ground state.", "At its size, the gap in r²SCAN+rVV10 is typically 20 to 40% too narrow, by our tests, and can be under half the real one."]}, "run_times": {"this_property": ["r²SCAN single point, 2 runs (7 atoms): 8 s (100 k-points) and 8 s (256 k-points) on 4 vCPUs (AMD EPYC).", "r²SCAN single point with band energies, 3 runs (7 atoms, 128 k-points): from 8 s (bands at 15 k-points) to 13 s (bands at 89 k-points) on 4 vCPUs (AMD EPYC), summing to 32 s.", "r²SCAN+SOC single point with band energies (7 atoms, 98 k-points, with a search for the band edges over many further k-points): 8 s on 16 vCPUs (AMD EPYC).", "Together these used 5.3 vCPU-minutes."]}}